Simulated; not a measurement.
{"formula": "Sr3Rh2Zn4", "space_group": "C2/m", "property": "optical response and colour of a metal", "method": {"name": "r²SCAN", "program": "dft", "known_error": "In our tests on 21 metals, its reflectance near 633 nm missed the measured one by 4 percentage points in the median, but by 19 to 28 in copper, TiN and AuAl₂, and in an earlier test by 38 in VN."}, "notes": ["The spectrum is that of independent particles, without local fields or spin–orbit coupling. The free electrons' damping isn't calculated, but taken as 0.1 eV. The transitions between bands are smeared by 0.1 eV, and their lifetimes, which would smooth peaks and dips, are left out.", "A reflectance is a flat surface's at normal incidence, and the colour is that of its mirror reflection in daylight. They and ε are means over polarisations. The film is free-standing and has that mean ε, and the sunlight is AM1.5G. The sphere is far smaller than the wavelength, and a value for a range is a mean over photon energy.", "The lowest plasmon is taken as the first energy at which ε₁ rises through zero with an ε₂ under 2, or under 5 if that zero is sharp. The strongest peak of energy loss can lie far higher."], "values": {"unscreened_plasma_energy_of_free_electrons_eV": 4.29, "least_unscreened_plasma_energy_over_polarisations_eV": 3.19, "polarisation_of_plasmon_and_onset": "in the direction in which the crystal conducts best", "lowest_plasmon_eV": 6.04, "interband_onset_eV": null, "reflectance_percent": {"450 nm": 57, "550 nm": 55, "633 nm": 54, "650 nm": 55}, "permittivity_at_633_nm": {"ε1": -3.7, "ε2": 13}, "interband_ε2": {"0.5 eV": 67, "0.75 eV": 26, "1 eV": 19, "1.25 eV": 17, "1.5 eV": 16, "2 eV": 13, "3 eV": 8.0, "5 eV": 2.4}, "plasmonic_quality_−ε1/ε2_at_633_nm": 0.28, "colour_CIELAB": {"L*": 79, "a*": -1, "b*": -2, "C*": 2}, "sunlight_absorbed_by_an_opaque_piece_percent": 40, "daylight_through_a_10_nm_film_percent": 32, "width_of_hyperbolic_range_eV": 0.0, "absorption_of_a_small_sphere_in_water_um2_per_um3": {"400 to 700 nm": 21, "700 to 1350 nm": 7.7}, "mean_interband_ε2_from_800_to_2500_nm": 24}, "structure": {"cell": {"a": 11.557, "b": 4.338, "c": 8.686, "beta": 100.94}, "sites": [["Sr", "2a", 0, 0, 0], ["Sr", "4i", 0.3269, 0, 0.3444], ["Rh", "4i", 0.3942, 0, 0.724], ["Zn", "4i", 0.0514, 0, 0.3781], ["Zn", "4i", 0.2816, 0, 0.9369]], "relaxed_in": "r²SCAN", "starting_structure": "a calculated one from the Alexandria database"}, "ground_state": {"method": "r²SCAN", "program": "dft", "energy_above_hull_meV_per_atom": 53, "magnetic_order": "none"}, "notes_on_the_results": {"notes": ["The free electrons' plasma energy is 4.29 eV (4.7 at 34° from c, 4.7 along b and 3.2 at 45° from a). The plasmon is given for light polarised in the direction in which the crystal conducts best. With the transitions between bands, the lowest plasmon lies at 6.04 eV, where that polarisation's ε₁ rises through zero and ε₂, with the free electrons' part, is 1.5.", "For light polarised in the direction in which the crystal conducts best, the ε₂ of the transitions between bands is already over 1 at 0.3 eV, the lowest energy that is looked at, so no onset is given. A clear window, in which it stays under 1 just above the plasmon, is looked for only where the plasmon lies under 5 eV.", "At 633 nm, by axis, ε is −9.3 + 15i along b, −7.4 + 14i at 36° from c and 5.6 + 11i at 47° from a. Depending on the polarisation, the reflectance runs from 38 to 64%, a contrast of 27 points by the unrounded values.", "Between 0.5 and 5 eV, a small sphere of it in water absorbs with its most prominent peak at 4.66 eV, where its cross-section for each volume is 168 μm² per μm³ and ε is −2.9 + 2.0i for the polarisation that absorbs most. The sphere's plasmon needs ε₁ near −3.5 and a small ε₂.", "From 4.16 eV to 6.05 eV, ε₁ is negative for one polarisation and positive for another, and that is the widest of several such stretches. But to count as hyperbolic it has to be larger in size than ε₂ in both, and no such range is 0.05 eV wide. Within that stretch it comes nearest at 5.77 eV, where ε is −0.40 + 1.5i at 23° from c and 0.80 + 3.0i at 34° from a."]}, "run_times": {"this_property": ["r²SCAN single point with independent-particle optics (9 atoms, 300 k-points, 143 bands, k·p interpolation between the k-points): 3.1 min on 4 vCPUs (AMD EPYC)."]}}